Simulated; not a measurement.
{"formula": "K2Li2PaTe4", "space_group": "C2/m", "property": "band gap", "method": {"name": "HSE06, without phonons or spin–orbit coupling", "program": "dft", "known_error": "We have no test on such magnets, and in our tests on four magnetic dioxides of actinides HSE06 missed the measured gap by 0.3 eV on average."}, "notes": ["Whether the gap is direct is judged in the zone of the magnetic cell, which is twice as large as the crystal's primitive cell and folds its bands.", "Spin–orbit coupling, which is left out, splits a partly filled f shell, and may change this gap markedly.", "The remaining notes are on the crystal's structure and ground state.", "Few compounds of Pa have been made, so a missing competing phase is likelier than usual.", "A partly filled 5f shell has several states in r²SCAN, and a calculation can end in one that is up to 0.1 eV per atom above the lowest, with another gap and another ranking of the magnetic orders.", "r²SCAN+rVV10 can choose the wrong magnetic order, or give one to a crystal that really has none."], "caution": "The crystal's structure or ground state is in some doubt; see the notes after the results.", "values": {"band_gap_eV": 2.12, "gap_type": "direct", "least_direct_gap_eV": 2.12, "band_gap_with_spin_orbit_eV": null}, "structure": {"cell": {"a": 16.434, "b": 4.534, "c": 8.285, "beta": 110.71}, "sites": [["K", "4i", 0.1373, 0, 0.5639], ["Li", "4i", 0.317, 0, 0.0095], ["Pa", "2a", 0, 0, 0], ["Te", "4i", 0.1994, 0, 0.1876], ["Te", "4i", 0.4851, 0, 0.2452]], "relaxed_in": "r²SCAN+rVV10", "starting_structure": "a calculated one from the Alexandria database"}, "ground_state": {"method": "r²SCAN+rVV10", "program": "dft", "energy_above_hull_meV_per_atom": 0, "band_gap_eV": 0.85, "band_gap_with_spin_orbit_eV": 0.71, "magnetic_order": "antiferromagnetic"}, "notes_on_the_results": {"notes": ["HSE06 with spin–orbit coupling isn't set up here for magnets. The change that the coupling makes in r²SCAN+rVV10 would leave a gap of 1.97 eV, but what it does to this partly filled shell there needn't hold in HSE06.", "The remaining notes are on the crystal's structure and ground state.", "The ground state's moments on protactinium are the spins alone, without the orbital moments that spin–orbit coupling brings. The real moments on protactinium, and their order, may be quite different, or they may vanish."]}, "run_times": {"this_property": ["HSE06 single point with band energies, 2 runs (18 atoms, 18 k-points, bands at 8 k-points, spin-polarised): 7.6 to 12 min each on 32 vCPUs.", "PBEsol+U single point, 2 runs (18 atoms, 8 k-points, spin-polarised): 49 s to 6.1 min each on 4 vCPUs (Intel Xeon).", "PBEsol+U search for the lowest filling of the orbitals (18 atoms, 8 k-points, spin-polarised, light settings): 10 min on 4 vCPUs (Intel Xeon).", "Together these used 12 vCPU-hours."]}}